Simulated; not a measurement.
{"material": "A free film of polar orthorhombic (Pca2₁) Hf0.5Zr0.5O2 with (011) faces, 8 layers of cations thick, at its crystal's own lattice, with 1 × (HF taken up) on each face of the cell", "series": ["A free film of polar orthorhombic (Pca2₁) Hf0.5Zr0.5O2 with (011) faces, 8 layers of cations thick, at its crystal's own lattice, with both faces ended alike. What changes is the ending.", "A free film of a compound in the phase polar orthorhombic (Pca2₁) with (011) faces, 8 layers of cations thick, at its crystal's own lattice, with 1 × (HF taken up) on each face of the cell. What changes is the compound.", "A free film of Hf0.5Zr0.5O2 with faces that come from the fluorite cube's {110}, 8 layers of cations thick, at its crystal's own lattice, with 1 × (HF taken up) on each face of the cell. What changes is the phase and its face.", "A free film of polar orthorhombic (Pca2₁) Hf0.5Zr0.5O2 with (011) faces, 8 layers of cations thick, at its crystal's own lattice, with n × (HF taken up) on each face of the cell. What changes is the number n."], "method": "Plane-wave PAW DFT in VASP 6.6.1, with static nuclei and a 600 eV cutoff, on a neutral periodic film of Zr8Hf8O32F2H2 with 14 Å of vacuum and a dipole correction. It was cut from the crystal's r²SCAN+rVV10 structure (indexed on a cell of 5.248, 5.039 and 5.061 Å at 90.0°, 90.2° and 90.0°), with a face of 5.248 × 7.142 Å at 89.9°. Hf and Zr fill alternate planes, which cross the film. Energies are on a 2×1 k-mesh that is shifted off Γ. Levels are on a 2×2 one with Γ, which can miss a band's edge, and so are HSE06's energies, as differences from r²SCAN+rVV10's. One-shot HSE06 is HSE06's energy and levels on r²SCAN+rVV10's orbitals, without self-consistency. There is no vibrational energy, substrate or electrode. The learned potential PET-MAD, with an electrostatic term of ours, relaxed 1230 arrangements of a face on 2 cuts of the crystal, with the inside held, and then 64 whole films. It also relaxed 2 starts made from the forms that like films take at another thickness or strain, in a smaller cell or in a like compound, or from its own with Hf and Zr exchanged. With steps from PET-MAD, r²SCAN+rVV10 relaxed 5 structures, and this is the lowest that keeps the phase. The others ended +0.12, +0.13, +0.13 and -0.49 eV from it. No larger cell was searched, and no other phase unless this film or a like one fell into it. Every atom was free, with no symmetry. The other functionals' values are single points on that structure and on its crystal's. By our own marks, a film keeps its phase if at most a twentieth of its middle layers' bonds break, as few are new, and as vectors they lie within 0.35 Å of the crystal's on average. A bond that moves by over 1.2 Å counts as broken.", "known_errors": ["We have no measured energy for this sort of ending.", "The crystals' ionisation energies in HSE06, one-shot or self-consistent, against 9 from photoemission on oxides and GaN: 7% off on average (our mark is 10%), and 3 are too large in size; the changes between them are 71% off (mark 50%), and 24 of 27 go the right way. This missed our marks.", "A search with twice the effort, from another seed, found a lower form, by over 0.02 J/m², in 3 of 34 films with an ending or moved ions that keep their phase. The largest gain was 0.09 J/m², or 8% of their mean surface energy.", "The records give the forms so found, but a film with no such start may have missed as much.", "With hydrogen on the faces, the levels depend on which of several nearly tied arrangements is lowest. In 33 of our first 94 watered films with several forms, those within 0.1 eV of each other differed by over 0.5 eV in the vacuum's step, and by up to 1.9 eV, or 30% of an ionisation energy.", "In PBEsol, Quantum ESPRESSO's energies for each area differ from VASP's by 1.1% on average, in 82 of our bare films.", "On average over the 306 of our bare Hf0.5Zr0.5O2 films that had both, one-shot HSE06 differs from self-consistent HSE06 by 0.2% in the energy for each area, +0.05 eV (+0.6%) in the ionisation energy and +0.13 eV (+2.4%) in the gap."], "doubts": ["Some of these results are doubtful; see the notes after them."], "thickness_at_the_crystal's_density_nm": 1.43, "r²SCAN+rVV10_phase": "Of the 81 bonds that its middle has as cut, it has broken 0, and it has made 1 new. As vectors they lie 0.19 Å from the crystal's. The coordination there is 6.4. So it keeps its phase. It is only metastable, as another film that was found lies 0.49 eV a cell (31 meV per cation) lower in r²SCAN+rVV10, at the same lattice. Of the 81 bonds that that one's middle has as cut, it has broken 9, and it has made 8 new. As vectors they lie 0.58 Å from the crystal's. The coordination there is 6.3. So it has left its phase, as it was cut. Of the compound's crystals that we calculated, each turned and strained to fit, the nearest to its middle is tetragonal (P4₂/nmc), with the atoms a root-mean-square 0.20 Å off, and the next is polar orthorhombic (Pca2₁), at 0.43 Å. That is no close fit.", "energies": {"about": "The film's energy over that of its crystal and the gases, for the area of its two faces, so it's their mean. The cell takes up 2 HF, as free molecules at 0 K.", "excess_energy_J_per_m2": {"r²SCAN+rVV10": 0.907, "r²SCAN": 0.69, "PBEsol": 0.639, "LDA": 0.746, "one-shot HSE06": 0.601, "spread_as_percent_of_the_main_value": 34}, "the_compound's_usual_phase": "monoclinic (P2₁/c)", "the_film's_energy_over_that_phase's_crystal_and_the_gases_meV_per_cation": {"r²SCAN+rVV10": 303.8, "r²SCAN": 256.3, "PBEsol": 242.0, "LDA": 261.5, "one-shot HSE06": 241.9}, "its_own_crystal's_part_of_that_meV_per_cation": {"r²SCAN+rVV10": 38.7, "r²SCAN": 54.6, "PBEsol": 55.2, "LDA": 43.3, "one-shot HSE06": 66.1}, "coverage": "2.67 × (HF taken up) per nm²", "energy_of_the_change_from_the_bare_film_eV": {"for": "each (HF taken up)", "r²SCAN+rVV10": -2.639, "r²SCAN": -2.544, "PBEsol": -2.371, "LDA": -2.648, "one-shot HSE06": -2.42, "methods_agree_on_the_sign": "yes"}}, "r²SCAN+rVV10_stress": {"about": "The film's stress beyond its crystal's, as the mean of its two faces. It's positive where a face would shrink, and x is along the cell's first axis.", "excess_stress_N_per_m": {"xx": -1.22, "yy": 0.46, "xy": -0.32}}, "r²SCAN+rVV10_polarisation": {"the_crystal's_bound_charge_by_formal_charges": "0.91 e on each face of the cell (39 μC/cm²), positive on the bottom", "cations'_mean_shift_against_the_anions_along_x_y_and_the_normal_A": {"in_the_crystal": [0.016, 0.204, -0.203], "in_the_film's_middle": [0.015, 0.189, -0.06]}, "about_that_shift": "The film's is the crystal's, plus the mean change in each middle cation's offset from the centre of the 8 anions that are its nearest in the unstrained crystal.", "that_shift_in_the_middle_along_the_crystal's_as_percent_of_it": 61}, "levels_eV": {"the_top's_vacuum_over_the_bottom's": {"r²SCAN+rVV10": 1.93, "r²SCAN": 1.93, "PBEsol": 1.76, "LDA": 1.78}, "about_the_edges": "Against the vacuum beside each face. The film's own edges are its last filled and first empty levels, wherever in the film they lie. The crystal's edges are those of the bulk, placed by the mean potential at the middle layers' cations, so they leave out surface states and confinement.", "the_film's_own_edges": {"r²SCAN+rVV10": {"top": {"ionisation_energy": 8.36, "electron_affinity": 5.0}, "bottom": {"ionisation_energy": 6.43, "electron_affinity": 3.07}, "gap": 3.36}, "one-shot HSE06": {"top": {"ionisation_energy": 9.13, "electron_affinity": 4.55}, "bottom": {"ionisation_energy": 7.19, "electron_affinity": 2.62}, "gap": 4.58}}, "the_crystal's_edges": {"r²SCAN+rVV10": {"top": {"ionisation_energy": 8.95, "electron_affinity": 4.38}, "bottom": {"ionisation_energy": 7.02, "electron_affinity": 2.44}, "gap": 4.58}, "one-shot HSE06": {"top": {"ionisation_energy": 9.7, "electron_affinity": 3.91}, "bottom": {"ionisation_energy": 7.77, "electron_affinity": 1.98}, "gap": 5.79}}, "change_in_the_crystal's_ionisation_energy_from_the_bare_film_as_the_faces'_mean": {"r²SCAN+rVV10": 1.73, "one-shot HSE06": 1.74, "methods_agree_on_the_sign": "yes"}}, "r²SCAN+rVV10_structure": {"about": "Coordinations are Hoppe's effective ones, with their weighted bond lengths. An anion's charge is Bader's, with its hydrogens'. A face's anions are those down to 1.2 Å under its outer layer of cations.", "space_group_within_0.05_A": "P1", "its_cut_leaves_two_like_faces": false, "the_crystal": {"coordination": 6.8, "bond_A": 2.139, "bader_charge_e": 2.67, "anions": ["4 O on 3 cations at 2.11 Å, -1.33 e", "4 O on 4 cations at 2.18 Å, -1.34 e"]}, "layers_of_cations_from_the_top": {"coordination": [5.7, 6.3, 6.6, 6.3, 6.5, 6.3, 6.9, 5.7], "bond_A": [2.085, 2.126, 2.127, 2.118, 2.127, 2.119, 2.147, 2.08], "bader_charge_e": [2.67, 2.66, 2.67, 2.67, 2.67, 2.66, 2.67, 2.64]}, "spacings_between_them_A": [1.575, 1.941, 1.672, 1.903, 1.717, 1.975, 1.469], "their_changes_from_the_crystal's_percent": [-11.4, 8.2, -5.9, 6.1, -3.4, 10.1, -17.3], "each_face's_anions_and_any_foreign_ones_inside": {"top": ["1 F on 1 cation at 1.91 Å, -0.69 e", "1 O on 2 cations at 2.02 Å, -1.26 e", "3 O on 3 cations at 2.09 Å, -1.30 e", "1 OH on 2 cations at 2.19 Å, -0.69 e"], "bottom": ["1 F on 1 cation at 1.92 Å, -0.71 e", "3 O on 3 cations at 2.11 Å, -1.30 e", "1 OH on 2 cations at 2.22 Å, -0.71 e"]}, "cell_A": [[5.248, 0.0, 0.0], [0.018, 7.142, 0.0], [0.0, 0.0, 30.3]], "fractional_positions": {"F": "0.5364 0.2376 0.7694; 0.9851 0.9354 0.2306", "H": "0.1401 0.9290 0.7294; 0.5846 0.6312 0.2668", "O": "0.3212 0.9465 0.7226; 0.2558 0.4966 0.7080; 0.8144 0.8898 0.7058; 0.7276 0.4617 0.6992; 0.1179 0.2134 0.6646; 0.6084 0.1482 0.6488; 0.2145 0.7448 0.6478; 0.7107 0.7029 0.6371; 0.3197 0.4635 0.5992; 0.8367 0.3932 0.5923; 0.2504 0.0007 0.5878; 0.7527 0.9634 0.5814; 0.1243 0.7207 0.5416; 0.6259 0.6524 0.5302; 0.2123 0.2454 0.5274; 0.7090 0.2125 0.5235; 0.3426 0.9616 0.4838; 0.8472 0.9103 0.4704; 0.2837 0.4980 0.4682; 0.7774 0.4645 0.4655; 0.1297 0.2187 0.4254; 0.6223 0.1484 0.4089; 0.2222 0.7487 0.4087; 0.7170 0.7132 0.4044; 0.8336 0.4086 0.3596; 0.3158 0.4639 0.3570; 0.2631 0.0064 0.3506; 0.7627 0.9584 0.3410; 0.1813 0.7277 0.2997; 0.6802 0.6309 0.2939; 0.2649 0.2398 0.2885; 0.7794 0.2341 0.2879", "Zr": "0.4488 0.2448 0.7081; 0.9382 0.9739 0.6470; 0.4459 0.7422 0.5868; 0.9614 0.4717 0.5319; 0.4683 0.2338 0.4691; 0.9595 0.9809 0.4073; 0.4635 0.7485 0.3507; 0.0274 0.4604 0.3044", "Hf": "0.5132 0.7119 0.6961; 0.0066 0.4862 0.6533; 0.5088 0.2234 0.5854; 0.0104 0.9950 0.5300; 0.5273 0.7256 0.4671; 0.0234 0.4961 0.4156; 0.5370 0.2239 0.3418; 0.0296 0.0078 0.2912"}}, "notes_on_the_results": {"doubts": ["By formal charges, the crystal's polarisation and any moved ions leave over 11 μC/cm² on each face. So its energy and stress include those of the field and the changed polarisation throughout it, and aren't its faces' own.", "Any faces with which it leaves its phase are passed over, so its faces needn't be those that it has at other thicknesses.", "The bare film that its change counts from is only metastable, 0.35 J/m² over one that has left the phase, in r²SCAN+rVV10.", "No barrier towards the lower film was calculated, so this one may only rest on a shoulder on the way there."]}, "run_times": ["a crystal's r²SCAN+rVV10 relaxation in VASP, with steps from PET-MAD, 5 runs (12 to 24 atoms): 246 to 776 s each on 16 vCPUs (AMD EPYC, Intel Xeon).", "a search of the faces with the learned potential PET-MAD, 6 runs (48 to 52 atoms): 476 to 866 s each on 16 vCPUs (AMD EPYC, Intel Xeon).", "a film's r²SCAN+rVV10 relaxation in VASP, with steps from PET-MAD, 11 runs (48 to 52 atoms): 423 to 2,193 s each on 16 vCPUs (AMD EPYC, Intel Xeon).", "relaxations with the learned potential PET-MAD, 4 runs (48 to 52 atoms): 37 to 83 s each on 8 vCPUs (Intel Xeon).", "a film's single points in VASP, in r²SCAN+rVV10, r²SCAN, PBEsol and the LDA, with Bader's charges by critic2, 2 runs (48 to 52 atoms): 595 to 861 s each on 16 vCPUs (Intel Xeon).", "a film's one-shot HSE06 single point in VASP, after one in r²SCAN+rVV10, 2 runs (48 to 52 atoms): 780 to 902 s each on 16 vCPUs (AMD EPYC).", "a crystal's single points in VASP, in r²SCAN+rVV10, r²SCAN, PBEsol and the LDA, with Bader's charges by critic2 (12 atoms): 135 s on 8 vCPUs (AMD EPYC).", "a crystal's one-shot HSE06 single point in VASP, after one in r²SCAN+rVV10, 3 runs (12 atoms): 174 to 210 s each on 8 vCPUs (AMD EPYC).", "a crystal's single points in VASP, in r²SCAN+rVV10, r²SCAN, PBEsol and the LDA, with Bader's charges by critic2, 2 runs (12 atoms): 169 to 322 s each on 16 vCPUs (AMD EPYC).", "a film's HSE06 single point in VASP, after one in r²SCAN+rVV10 (48 atoms): 4,811 s on 32 vCPUs (AMD EPYC).", "a crystal's HSE06 single point in VASP, after one in r²SCAN+rVV10 (12 atoms): 1,441 s on 32 vCPUs (AMD EPYC).", "a molecule's r²SCAN+rVV10 relaxation in VASP, and its single points in the other functionals (2 atoms): 496 s on 16 vCPUs (AMD EPYC)."]}